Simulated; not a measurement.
{"formula": "C16H14O4", "space_group": "P-1", "property": "orbital make-up of the electronic states", "method": {"name": "r²SCAN+rVV10, with Löwdin's projections of the states", "program": "our DFT code", "known_error": "In our tests on 61 crystals, our DFT code and VASP agreed within 0.05 eV on a centre and 1 point on a share nine times in ten, but another choice of orbitals often changes a share by 10 to 60% of itself, and typically moves a centre by 0.1 eV, or by 0.3 for an early metal's d and 0.7 for a metal's p."}, "notes": ["Our DFT code projects the states on free atoms' orbitals, made orthogonal by Löwdin's method, and our own script averages over energy, so counts and shares are approximate.", "A shell's centre is the mean energy of the middle 80% of its filled states, over all its element's atoms, and its marks are the means around their 10% and 90% points. Its count includes its share of the bonds, so a formally empty shell has one too.", "Energies are from the valence-band top, and states are counted down to −12 eV. A shell may have gaps between its marks, so its centre is a mean and needn't be a level. Weight in a distant band can pull a mark far out, and the centre too.", "The shares of the highest filled and the lowest empty state are means over any states that are degenerate with them. Those within 0.3 eV can differ, since a flatter band nearby can outweigh that state.", "The rest of the states lies in shells that aren't named, such as most elements' outer s, or in no orbital, as between the atoms.", "The remaining notes are on the crystal's structure and ground state.", "In a crystal of molecules, the gap in r²SCAN+rVV10 was typically 35 to 45% narrower than by G₀W₀ in our tests."], "caution": "Some of these results are doubtful; see the notes after them.", "values": {"filled_shells": {"C 2p": {"electrons_per_atom": 2.7, "centre_eV": -5.13, "lower_mark_eV": -9.5, "upper_mark_eV": -1.4}, "H 1s": {"electrons_per_atom": 0.7, "centre_eV": -5.78, "lower_mark_eV": -10.0, "upper_mark_eV": -2.3}, "O 2p": {"electrons_per_atom": 4.6, "centre_eV": -4.54, "lower_mark_eV": -8.7, "upper_mark_eV": -1.0}}, "shares_within_0.3_eV_of_the_valence_band_top_percent": {"C 2p": 60, "O 2p": 38, "the rest": 2}, "shares_within_0.3_eV_of_the_conduction_band_bottom_percent": {"C 2p": 72, "O 2p": 23, "H 1s": 2, "the rest": 3}, "shares_of_the_highest_filled_state_percent": {"C 2p": 62, "O 2p": 36, "the rest": 2}, "shares_of_the_lowest_empty_state_percent": {"C 2p": 70, "O 2p": 25, "H 1s": 2, "the rest": 2}}, "structure": {"cell": {"a": 6.287, "b": 9.812, "c": 10.338, "alpha": 113.92, "beta": 90.39, "gamma": 97.87}, "sites": [["C", "2i", 0.0106, 0.3693, 0.1088], ["C", "2i", 0.0201, 0.5314, 0.1792], ["C", "2i", 0.0212, 0.7543, 0.6669], ["C", "2i", 0.0548, 0.8469, 0.3206], ["C", "2i", 0.0947, 0.8453, 0.8204], ["C", "2i", 0.1328, 0.2444, 0.6709], ["C", "2i", 0.1491, 0.4023, 0.7387], ["C", "2i", 0.1779, 0.7362, 0.8784], ["C", "2i", 0.1734, 0.6864, 0.5866], ["C", "2i", 0.1997, 0.6258, 0.1659], ["C", "2i", 0.2171, 0.7827, 0.241], ["C", "2i", 0.2885, 0.9659, 0.8318], ["C", "2i", 0.3382, 0.4951, 0.7238], ["C", "2i", 0.3597, 0.6642, 0.7884], ["C", "2i", 0.3879, 0.7175, 0.6654], ["C", "2i", 0.4596, 0.8893, 0.7328], ["H", "2i", 0.0332, 0.1033, 0.1153], ["H", "2i", 0.0691, 0.9683, 0.378], ["H", "2i", 0.1427, 0.2552, 0.3731], ["H", "2i", 0.15, 0.6152, 0.4741], ["H", "2i", 0.2339, 0.0525, 0.8049], ["H", "2i", 0.2421, 0.8053, 0.9881], ["H", "2i", 0.3202, 0.4605, 0.0422], ["H", "2i", 0.3533, 0.0225, 0.9425], ["H", "2i", 0.3631, 0.851, 0.2339], ["H", "2i", 0.4049, 0.2624, 0.6034], ["H", "2i", 0.383, 0.0849, 0.2093], ["H", "2i", 0.479, 0.9279, 0.6476], ["H", "2i", 0.5124, 0.703, 0.8534], ["H", "2i", 0.5069, 0.6588, 0.5975], ["O", "2i", 0.1579, 0.3133, 0.0353], ["O", "2i", 0.2901, 0.177, 0.596], ["O", "2i", 0.357, 0.573, 0.0826], ["O", "2i", 0.4875, 0.4368, 0.6539]], "relaxed_in": "r²SCAN+rVV10", "starting_structure": "a measured one from the Crystallography Open Database"}, "ground_state": {"method": "r²SCAN+rVV10", "program": "our DFT code", "energy_above_hull_meV_per_atom": 200, "magnetic_order": "none"}, "notes_on_the_results": {"notes": ["What a shell has below the lowest energy that is counted, as in the 2s bands of N, O and F, is left out, so its count can be short. That limit may run through a band here, so the marks and centres of H 1s may depend on it.", "The remaining notes are on the crystal's structure and ground state.", "Its volume ends 6% smaller than in the measured structure from which it began. The calculation leaves out thermal and zero-point expansion."]}, "run_times": {"this_property": ["Our DFT code, r²SCAN+rVV10 single point with density of states (68 atoms, 36 k-points, 378-point k-mesh for the density of states): 3.9 min on 16 vCPUs (Intel Xeon)."]}}